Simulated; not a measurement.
{"formula": "Sr2Zn3Ge", "space_group": "Fmmm", "property": "optical response and colour of a metal", "method": {"name": "r²SCAN", "program": "dft", "known_error": "In our tests on 21 metals, its reflectance near 633 nm missed the measured one by 4 percentage points in the median, but by 19 to 28 in copper, TiN and AuAl₂, and in an earlier test by 38 in VN."}, "notes": ["The spectrum is that of independent particles, without local fields or spin–orbit coupling. The free electrons' damping isn't calculated, but taken as 0.1 eV. The transitions between bands are smeared by 0.1 eV, and their lifetimes, which would smooth peaks and dips, are left out.", "A reflectance is a flat surface's at normal incidence, and the colour is that of its mirror reflection in daylight. They and ε are means over polarisations. The film is free-standing and has that mean ε, and the sunlight is AM1.5G. The sphere is far smaller than the wavelength, and a value for a range is a mean over photon energy. The dip is the lowest clear local minimum from 390 to 750 nm, and its place is only rough.", "The lowest plasmon is taken as the first energy at which ε₁ rises through zero with an ε₂ under 2, or under 5 if that zero is sharp. The strongest peak of energy loss can lie far higher. Over 8 eV ε₁ often grazes zero, so the plasmon can be many eV wide, and another zero could have counted. Its energy hasn't been tested against measurement."], "values": {"unscreened_plasma_energy_of_free_electrons_eV": 2.93, "least_unscreened_plasma_energy_over_polarisations_eV": 1.69, "polarisation_of_plasmon_and_onset": "along b", "lowest_plasmon_eV": 11.36, "interband_onset_eV": null, "reflectance_percent": {"450 nm": 31, "550 nm": 59, "633 nm": 65, "650 nm": 66}, "permittivity_at_633_nm": {"ε1": -9.7, "ε2": 12}, "dip_in_reflectance": {"wavelength_nm": 440, "reflectance_percent": 29}, "interband_ε2": {"0.5 eV": 60, "0.75 eV": 50, "1 eV": 33, "1.25 eV": 27, "1.5 eV": 25, "2 eV": 11, "3 eV": 7.2, "5 eV": 4.9}, "plasmonic_quality_−ε1/ε2_at_633_nm": 0.82, "colour_CIELAB": {"L*": 81, "a*": -2, "b*": 26, "C*": 26}, "sunlight_absorbed_by_an_opaque_piece_percent": 41, "daylight_through_a_10_nm_film_percent": 45, "width_of_hyperbolic_range_eV": 0.0, "absorption_of_a_small_sphere_in_water_um2_per_um3": {"400 to 700 nm": 30, "700 to 1350 nm": 5.6}, "mean_interband_ε2_from_800_to_2500_nm": 38}, "structure": {"cell": {"a": 8.681, "b": 8.93, "c": 15.28}, "sites": [["Sr", "8f", 0.25, 0.25, 0.25], ["Sr", "8g", 0.24, 0, 0], ["Zn", "8i", 0, 0, 0.169], ["Zn", "16m", 0, 0.2451, 0.4171], ["Ge", "8i", 0, 0, 0.3343]], "relaxed_in": "r²SCAN", "starting_structure": "a calculated one from the Alexandria database"}, "ground_state": {"method": "r²SCAN", "program": "dft", "energy_above_hull_meV_per_atom": 42, "magnetic_order": "none"}, "notes_on_the_results": {"notes": ["The free electrons' plasma energy is 2.93 eV (1.7 along a, 3.4 along b and 3.4 along c). The plasmon is given for light polarised along b, where the crystal conducts best. That polarisation's ε₁ first rises through zero at 2.83 eV, but with an ε₂ of 6.0 that is too damped to count as a plasmon. The lowest zero that is sharp, or has little loss, is the plasmon at 11.36 eV. By axis, the lowest plasmons are: none under 8 eV (a zero at 0.19 eV is too damped) along a, none under 8 eV (a zero at 2.83 eV is too damped) along b and 2.78 eV along c.", "Up to 8 eV, the mean ε₂ of the transitions between bands has a local peak of 8.8 at 3.2 eV. For light polarised along b, the ε₂ of the transitions between bands is already over 1 at 0.3 eV, the lowest energy that is looked at, so no onset is given. A clear window, in which it stays under 1 just above the plasmon, is looked for only where the plasmon lies under 5 eV.", "At 633 nm, depending on the polarisation, it reflects 61% along a, 65% along b and 71% along c, a contrast of 10 points.", "Between 0.5 and 5 eV, a small sphere of it in water absorbs with its most prominent peak at 2.63 eV, where its cross-section for each volume is 48 μm² per μm³ and ε is −3.1 + 4.3i for the polarisation that absorbs most. By 5 eV that cross-section has risen further, to 91. The sphere's plasmon needs ε₁ near −3.5 and a small ε₂.", "From 3.20 eV to 5.93 eV, ε₁ is negative for one polarisation and positive for another, and that is the widest of several such stretches. But to count as hyperbolic it has to be larger in size than ε₂ in both, and no such range is 0.05 eV wide. Within that stretch it comes nearest at 3.68 eV, where ε is 2.6 + 5.3i along a, −3.1 + 7.2i along b and −2.5 + 8.1i along c.", "The remaining notes are on the crystal's structure and ground state.", "Another structure of this formula, one from Alexandria in space group Pmm2, lies 6 meV per atom below the crystal."]}, "run_times": {"this_property": ["r²SCAN single point with independent-particle optics (12 atoms, 200 k-points, 100-point k-mesh for the optics, 174 bands, k·p interpolation between the k-points): 3.2 min on 4 vCPUs (Intel Xeon)."]}}